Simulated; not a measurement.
{"material": "amorphous SiO₂/largely crystalline HfO₂ with an oxide layer of 75% Sr and 25% Al", "family": "dipole layers between amorphous silica and largely crystalline hafnia", "design": {"dopant": "Al", "codopant": "Sr", "share": 75}, "added_cations_1e14_per_cm2": {"Al": 1.81, "Sr": 5.44}, "method": "Learned potentials made this structure. NEP89 quenched the two films, and PET-MAD relaxed them, and then, with every mass set to 25 u, melted the middle of the stack at 5000 K, held it at 3200 K for 4.5 ps, cooled it to 1400 K in 9 ps and then to 100 K, and relaxed it. r²SCAN at 500 eV (PAW, Γ point, dipole correction) then relaxed it for up to 12 steps, towards 0.12 eV/Å. Atoms tagged 0 stayed where the potentials put them, and those tagged 2 moved as one body. The undoped stacks' and crystalline oxides' values were calculated beforehand in the DFT code, with the same PAW files. A threshold shift is the vacuum step of a blank, which is the same stack with a layer of HfO₂, less this stack's.", "check_against_measurements": "This method missed its check: for six elements, differences between mean shifts were 0.32 V off, where 0.25 was allowed and predicting no change gives 0.44. That supports a large change's direction, and not its size. The other quantities are unchecked. Measured with Al alone, in other stacks: +40 mV for each 10¹⁴/cm² (Suarez-Segovia et al., IEEE Electron Device Letters), and +0.12 V for 0.56 nm of its oxide (Zheng et al., IEEE Transactions on Electron Devices, 2022). Measured with Sr alone, in other stacks: the most negative of five caps of unknown dose (Kirsch et al., Applied Physics Letters, 2008), whose shifts were 0.25 to 0.6 V in size (Sivasubramani et al., VLSI Symposium 2007).", "limits": "There is no silicon channel, gate metal or fixed charge, and the layer was put at the interface by hand. The potentials have no explicit long-range electrostatics. PET-MAD's energies favour large dipoles more than r²SCAN's do, so it probably exaggerates differences between layers. The slab's free faces can set its gap. The melt's height is fixed by an assumed volume for each oxide, which the added thickness mostly repeats.", "note": "This is one small glass. Its step scatters from glass to glass by 0.6 to 1.2 V, depending on the layer, so only the mean of many is a prediction. A state's shares are as the DFT code divides it among the atoms, and another division would give other shares.", "zero_of_the_shifts": "The blank only adds HfO₂ to HfO₂, which should shift nothing, yet its vacuum step lies 0.26 ± 0.05 V from that of the stack with no layer, for an unknown cause. So the zero of these shifts is unsure by about that much, and those from the blank were mostly more negative than the measured ones.", "threshold_shift_of_all_cells_V": {"mean": -0.864, "standard_error": 0.083, "cells": 128, "mean_from_the_stack_with_no_layer": -0.599}, "r2SCAN": {"vacuum_step_hafnia_less_silica_eV": 0.358, "slab_gap_eV": 3.344, "highest_filled_state_shares": {"O": 0.95, "Si": 0.0, "Hf": 0.04, "Sr": 0.01, "Al": 0.0}, "lowest_empty_state_shares": {"O": 0.68, "Si": 0.21, "Hf": 0.01, "Sr": 0.09, "Al": 0.0}, "threshold_shift_V": -2.003, "largest_force_left_eV_per_angstrom": 0.091, "dopants": {"Al": {"effective_coordination_number": 3.98, "oxygen_bond_angstrom": 1.766, "share_of_its_oxygens_on_Si": 0.29, "share_of_its_oxygens_on_Hf": 0.57}, "Sr": {"effective_coordination_number": 4.41, "oxygen_bond_angstrom": 2.451, "share_of_its_oxygens_on_Si": 0.42, "share_of_its_oxygens_on_Hf": 0.58}}, "Si_O_Si_bridges": 44, "oxygens_on_one_Si": 8, "O_O_bonds": 0}, "structure_from_the_learned_potentials": {"cell_angstrom": [10.5, 10.5, 29.0], "elements": "O O O O O O Si Si Si O O O Si O Si Si Si Si O O O O O Si O O O Si O O Si O O O Si O O O Si O O Si O O O O O Si Si O Si O O O O O Si O O Si O Si O Si Si Si O O Si O O O O Hf Hf O Hf Hf O O Hf O O O Hf O O O O O O O Hf O Hf O O O O O Hf Hf O O O Hf Hf Hf O Hf O Hf O O O Hf O Hf O O O O O Hf O O O O O Hf O O Hf O Hf O O O Hf O O Hf Hf O Sr O O O O Sr O Sr O Sr Al Sr Al O O Sr O", "tags": "11001100000011010001100001110101101101101100000100001011100001010101011112222112122221212122212121222122211211112112121221211112221211111111221211111111111111111", "positions_angstrom": [[0.458, 5.875, 11.912], [2.87, 5.778, 10.695], [2.245, 6.961, 5.948], [9.739, 0.756, 5.161], [1.048, 1.275, 11.163], [7.546, 10.191, 9.604], [4.377, 3.445, 6.729], [8.325, 4.834, 6.509], [2.793, 5.748, 6.876], [3.972, 4.904, 6.097], [1.731, 2.239, 8.799], [9.006, 8.667, 5.489], [5.194, 9.983, 12.303], [5.27, 10.487, 10.705], [6.05, 4.673, 8.737], [8.497, 0.78, 10.39], [5.438, 9.182, 6.565], [8.047, 7.608, 6.286], [8.058, 1.578, 6.932], [2.426, 4.701, 13.11], [4.334, 7.959, 10.403], [2.16, 9.079, 7.698], [0.265, 2.458, 6.737], [9.608, 6.411, 8.52], [4.755, 3.789, 8.289], [7.161, 3.965, 9.678], [2.469, 7.309, 12.871], [0.447, 10.212, 11.246], [3.973, 8.956, 5.89], [8.748, 4.234, 11.813], [6.451, 1.424, 6.809], [7.659, 1.898, 11.162], [1.63, 1.346, 15.616], [10.213, 9.863, 7.368], [9.96, 4.958, 11.06], [0.337, 3.766, 10.372], [1.187, 9.284, 5.29], [5.451, 5.926, 9.534], [4.95, 1.431, 14.542], [9.506, 5.06, 7.622], [9.269, 6.063, 10.048], [2.091, 5.902, 12.132], [5.422, 9.258, 8.208], [1.712, 4.614, 7.348], [3.032, 2.526, 6.615], [6.487, 8.022, 6.159], [5.645, 2.652, 6.097], [3.901, 6.629, 9.722], [9.346, 2.083, 6.071], [3.34, 6.514, 8.188], [2.411, 8.58, 6.162], [6.914, 4.845, 7.356], [3.599, 9.79, 12.615], [8.411, 7.38, 7.895], [0.692, 9.459, 9.845], [9.635, 1.539, 9.463], [0.546, 2.23, 9.905], [0.404, 7.352, 8.291], [8.251, 6.157, 5.572], [1.647, 2.975, 7.37], [6.047, 0.08, 6.006], [2.413, 8.887, 13.209], [5.942, 1.275, 8.342], [7.348, 3.508, 11.24], [10.173, 9.781, 5.747], [5.931, 10.44, 9.244], [8.738, 3.546, 5.588], [6.082, 8.705, 12.662], [0.667, 8.96, 8.312], [6.148, 3.982, 12.088], [1.056, 9.521, 12.537], [9.344, 10.36, 11.441], [5.616, 4.473, 20.201], [2.103, 4.46, 22.307], [9.1, 4.454, 22.313], [0.351, 0.319, 22.015], [0.356, 7.044, 23.408], [6.972, 7.605, 19.751], [9.024, 3.938, 20.113], [7.354, 5.569, 22.028], [5.643, 5.16, 17.155], [7.354, 0.32, 22.022], [5.606, 5.9, 23.839], [0.336, 3.04, 21.824], [3.852, 1.791, 23.408], [8.856, 6.936, 19.901], [2.101, 0.651, 23.825], [2.304, 9.604, 17.441], [5.6, 3.088, 23.792], [7.612, 9.251, 18.868], [2.111, 8.344, 23.771], [3.87, 8.293, 21.82], [0.348, 1.792, 23.407], [5.016, 7.05, 19.94], [3.861, 7.046, 23.407], [9.291, 2.277, 15.407], [9.107, 8.341, 23.785], [3.808, 2.379, 13.975], [2.107, 5.904, 23.831], [2.095, 3.09, 23.774], [5.607, 9.706, 22.304], [0.263, 7.465, 19.718], [9.103, 0.646, 23.833], [3.856, 0.32, 22.013], [5.611, 8.342, 23.783], [6.066, 0.144, 18.561], [3.877, 8.747, 19.404], [5.606, 4.455, 22.316], [5.087, 8.948, 17.799], [3.792, 2.357, 19.686], [3.901, 6.092, 17.56], [7.17, 3.187, 19.635], [5.598, 0.645, 23.831], [10.132, 9.525, 19.548], [1.677, 1.918, 19.419], [7.35, 1.792, 23.415], [5.622, 9.502, 20.255], [9.102, 9.705, 22.306], [0.02, 7.872, 17.723], [9.109, 5.898, 23.837], [3.86, 3.041, 21.827], [2.426, 7.178, 19.448], [3.858, 5.568, 22.023], [9.029, 9.318, 17.476], [4.37, 0.288, 15.547], [4.196, 3.697, 18.291], [5.744, 1.777, 19.965], [9.094, 3.089, 23.791], [7.348, 3.039, 21.83], [2.105, 9.71, 22.3], [0.438, 5.579, 18.857], [0.353, 5.566, 22.022], [3.757, 5.557, 19.486], [2.199, 9.621, 20.246], [1.19, 0.078, 18.825], [7.71, 1.59, 18.495], [10.249, 0.448, 17.31], [6.037, 2.404, 15.314], [0.439, 3.697, 19.426], [5.798, 5.867, 15.407], [0.35, 8.291, 21.822], [7.359, 7.046, 23.414], [7.646, 2.046, 16.451], [7.36, 8.29, 21.825], [9.012, 5.824, 17.33], [7.22, 3.838, 17.538], [7.222, 0.077, 16.616], [8.428, 8.038, 16.164], [0.147, 3.256, 17.534], [1.613, 2.466, 13.444], [3.979, 0.578, 18.784], [6.727, 7.685, 10.667], [2.332, 9.042, 14.816], [4.765, 4.543, 13.728], [2.687, 10.451, 15.913], [6.195, 8.512, 15.493], [0.175, 1.908, 16.419], [2.32, 4.279, 20.225], [5.704, 0.681, 13.289], [2.054, 7.289, 16.684], [6.806, 6.432, 18.094]]}, "structure_after_r2SCAN": {"cell_angstrom": [10.5, 10.5, 29.0], "elements": "O O O O O O Si Si Si O O O Si O Si Si Si Si O O O O O Si O O O Si O O Si O O O Si O O O Si O O Si O O O O O Si Si O Si O O O O O Si O O Si O Si O Si Si Si O O Si O O O O Hf Hf O Hf Hf O O Hf O O O Hf O O O O O O O Hf O Hf O O O O O Hf Hf O O O Hf Hf Hf O Hf O Hf O O O Hf O Hf O O O O O Hf O O O O O Hf O O Hf O Hf O O O Hf O O Hf Hf O Sr O O O O Sr O Sr O Sr Al Sr Al O O Sr O", "tags": "11001100000011010001100001110101101101101100000100001011100001010101011112222112122221212122212121222122211211112112121221211112221211111111221211111111111111111", "positions_angstrom": [[0.48, 5.87, 11.935], [2.869, 5.784, 10.686], [2.245, 6.961, 5.948], [9.739, 0.756, 5.161], [1.042, 1.282, 11.159], [7.559, 10.225, 9.598], [4.377, 3.445, 6.729], [8.325, 4.834, 6.509], [2.793, 5.748, 6.876], [3.972, 4.904, 6.097], [1.731, 2.239, 8.799], [9.006, 8.667, 5.489], [5.168, 9.982, 12.299], [5.274, 10.481, 10.697], [6.05, 4.673, 8.737], [8.474, 0.827, 10.406], [5.438, 9.182, 6.565], [8.047, 7.608, 6.286], [8.058, 1.578, 6.932], [2.467, 4.722, 13.124], [4.352, 7.959, 10.388], [2.16, 9.079, 7.698], [0.265, 2.458, 6.737], [9.608, 6.411, 8.52], [4.755, 3.789, 8.289], [7.189, 3.969, 9.645], [2.487, 7.335, 12.844], [0.426, 10.229, 11.247], [3.973, 8.956, 5.89], [8.784, 4.22, 11.793], [6.451, 1.424, 6.809], [7.611, 1.935, 11.172], [1.643, 1.379, 15.6], [10.213, 9.863, 7.368], [9.995, 4.963, 11.066], [0.384, 3.79, 10.359], [1.187, 9.284, 5.29], [5.447, 5.924, 9.518], [4.949, 1.416, 14.506], [9.506, 5.06, 7.622], [9.301, 6.067, 10.051], [2.123, 5.914, 12.145], [5.422, 9.258, 8.208], [1.712, 4.614, 7.348], [3.032, 2.526, 6.615], [6.487, 8.022, 6.159], [5.645, 2.652, 6.097], [3.905, 6.627, 9.722], [9.346, 2.083, 6.071], [3.34, 6.514, 8.188], [2.411, 8.58, 6.162], [6.914, 4.845, 7.356], [3.564, 9.818, 12.572], [8.411, 7.38, 7.895], [0.657, 9.476, 9.836], [9.613, 1.597, 9.48], [0.549, 2.244, 9.912], [0.404, 7.352, 8.291], [8.251, 6.157, 5.572], [1.647, 2.975, 7.37], [6.047, 0.08, 6.006], [2.399, 8.908, 13.198], [5.942, 1.275, 8.342], [7.358, 3.559, 11.225], [10.173, 9.781, 5.747], [5.939, 10.432, 9.248], [8.738, 3.546, 5.588], [6.018, 8.684, 12.673], [0.667, 8.96, 8.312], [6.176, 4.174, 12.016], [1.023, 9.499, 12.517], [9.328, 10.41, 11.45], [5.664, 4.474, 20.136], [2.143, 4.468, 22.253], [9.14, 4.462, 22.259], [0.391, 0.326, 21.962], [0.396, 7.051, 23.355], [7.005, 7.59, 19.723], [9.061, 3.94, 20.052], [7.394, 5.577, 21.974], [5.687, 5.158, 17.121], [7.394, 0.328, 21.968], [5.645, 5.908, 23.786], [0.375, 3.048, 21.77], [3.892, 1.798, 23.354], [8.893, 6.923, 19.863], [2.141, 0.658, 23.772], [2.289, 9.637, 17.417], [5.64, 3.096, 23.739], [7.61, 9.206, 18.777], [2.151, 8.351, 23.718], [3.91, 8.3, 21.766], [0.387, 1.8, 23.354], [5.049, 7.05, 19.896], [3.901, 7.053, 23.354], [9.297, 2.242, 15.348], [9.146, 8.349, 23.732], [3.809, 2.335, 13.876], [2.147, 5.912, 23.778], [2.134, 3.098, 23.72], [5.646, 9.713, 22.25], [0.289, 7.476, 19.692], [9.142, 0.653, 23.779], [3.895, 0.328, 21.96], [5.651, 8.35, 23.729], [6.08, 0.144, 18.523], [3.9, 8.755, 19.392], [5.646, 4.462, 22.262], [5.069, 8.947, 17.757], [3.83, 2.362, 19.636], [3.943, 6.077, 17.51], [7.207, 3.164, 19.595], [5.637, 0.653, 23.777], [10.118, 9.538, 19.528], [1.698, 1.935, 19.356], [7.39, 1.799, 23.361], [5.664, 9.501, 20.206], [9.142, 9.712, 22.252], [0.038, 7.886, 17.699], [9.149, 5.906, 23.783], [3.9, 3.049, 21.773], [2.464, 7.182, 19.388], [3.898, 5.575, 21.969], [9.048, 9.312, 17.422], [4.362, 0.285, 15.508], [4.248, 3.683, 18.228], [5.774, 1.77, 19.933], [9.133, 3.096, 23.737], [7.388, 3.046, 21.776], [2.144, 9.717, 22.246], [0.49, 5.588, 18.811], [0.392, 5.574, 21.968], [3.799, 5.556, 19.44], [2.208, 9.626, 20.197], [1.179, 0.093, 18.809], [7.745, 1.571, 18.449], [10.263, 0.45, 17.27], [6.026, 2.413, 15.254], [0.472, 3.712, 19.38], [5.847, 5.863, 15.369], [0.39, 8.299, 21.769], [7.398, 7.053, 23.361], [7.653, 2.039, 16.405], [7.4, 8.298, 21.771], [9.059, 5.813, 17.31], [7.241, 3.814, 17.487], [7.213, 0.086, 16.557], [8.464, 8.036, 16.106], [0.11, 3.27, 17.488], [1.602, 2.492, 13.469], [4.008, 0.593, 18.727], [6.721, 7.595, 10.801], [2.314, 9.071, 14.794], [4.807, 4.48, 13.77], [2.682, 10.474, 15.907], [6.2, 8.476, 15.542], [0.169, 1.912, 16.395], [2.364, 4.283, 20.169], [5.717, 0.673, 13.256], [2.094, 7.308, 16.708], [6.846, 6.434, 18.041]]}, "run_times": ["melt and quench of 2 cells with the learned potential PET-MAD, 64 runs (161 atoms): 2,512 to 5,317 s each on 4 vCPUs (AMD EPYC, Intel Xeon).", "r²SCAN relaxation, 128 runs (161 atoms): 124 to 1,238 s each on 16 vCPUs (AMD EPYC, Intel Xeon).", "HSE06 single point, 4 runs (161 atoms): 548 to 778 s each on 16 vCPUs (AMD EPYC, Intel Xeon)."]}